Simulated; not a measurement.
{"property": "core-level binding energies and their shifts (XPS)", "surface": "hydroxylated anatase TiO₂(001), with 4.7 terminal OH per nm²", "species": "What this step leaves on the surface.", "step": "First ligand exchange, on hydroxylated anatase TiO₂(001), with 4.7 terminal OH per nm²: Ti(OiPr)₄ binds at O–H and loses OiPr as iPrOH", "equation": "O–H* + Ti(OiPr)₄ → O–Ti(OiPr)₃* + iPrOH", "notation": "A star marks what is bound to the surface. OiPr is isopropoxo.", "molecules": ["Ti(OiPr)₄, tetraisopropoxotitanium (TTIP)", "iPrOH, isopropanol"], "structure_from": "r²SCAN+rVV10 in our DFT code relaxed it, after a search with a learned potential. In that functional the step's energy is -1.26 eV, where a negative one is downhill. That doesn't show that the step occurs, and the product may have lower forms.", "series": ["Core levels after a step on several surfaces: Ti(OiPr)₄ binds at X–H and loses OiPr as iPrOH, changing the surface", "Core levels after a step on hydroxylated anatase TiO₂(001), with 4.7 terminal OH per nm²: TiL₄ binds at O–H and loses L as HL, changing the ligand L", "Core levels after a step on hydroxylated anatase TiO₂(001), with 4.7 terminal OH per nm²: Ti(OiPr)₄ loses one OiPr after another, the first as it arrives from the gas, changing the number of ligands already lost"], "slab": "The slab was cut from the bulk crystal, with 4 trilayers, of which the lowest 2 are held. Split water has opened every third row of its Ti–O–Ti bridges, at places that were sought with the learned potential PET-MAD and ranked in r²SCAN+rVV10. Its back has the same ending, which is held too. Here its cell has 81 O, 37 Ti, 32 H and 9 C in all, on 1.28 nm², which makes 0.78 of the added species per nm². The spacing of the opened rows is this cell's, and the slab leaves out the real clean face's reconstruction. One OH in six gives no hydrogen bond.", "definition": "A binding energy is the energy that takes one electron out of that atom's core shell, with the other electrons relaxed and the nuclei held, as in the main line of an X-ray photoelectron spectrum (XPS). It counts from the clean face's vacuum level, with the substrate's own lines held where they are on the clean face, as spectra are aligned in practice. A measured spectrum counts from the sample's Fermi level, and so lies several eV lower, so it's the distances between the lines here, the substrate's included, that compare with one. A shift is this line less the other, so that a positive one is a higher binding energy. Its initial-state part is the change in the depth of the shell's Kohn–Sham level without a hole, and its final-state part is the rest, which is negative where the hole is better screened. Satellites, multiplets and vibrations are left out.", "method": "Plane-wave PAW DFT in VASP 6.6.1, in r²SCAN, HSE06 and PBEsol, all on that one structure, with a cutoff of 450 eV, real-space projectors, Gaussian smearing of 0.05 eV, a shifted 2×2 mesh, and the Coulomb kernel cut off across the vacuum. The PAW files are O, Ti_sv, H and C. Each energy is the difference of two self-consistent total energies, with and without the hole (ΔSCF). The hole is spherical and has no spin, and the rest of the core is frozen. The runs have no spin. The electron leaves the slab. Our own classical correction turns the thin slab, with a hole in every cell, into a thick solid with one hole. It treats the hole as a charge in a layered dielectric (after Komsa and Pasquarello, Phys. Rev. Lett. 110, 095505, 2013), whose permittivity is the slab's own answer to a field in r²SCAN. With a hole the bands' fillings are held, with few or no empty bands, so VASP's warnings of too few bands and of their order are expected. The energy is minimised until a step gains under 3 meV, or for at most 16 steps (twice, if those still gain over 30), in PBEsol from the ground state's orbitals, and then in each other functional from the last one's. That aims at the state which grows out of the ground state, though where the hole pulls an empty level down, electrons can drift into it. HSE06 took one point of that mesh, plus r²SCAN's change from there to the whole mesh. Charges are Bader's, from critic2, and count the hole's own. They're only a rough guide to a shift, since a hole makes its atom's basin swell, and the border between two atoms of one element moves easily. So a species' gain of Bader electrons overstates what the hole draws from the slab, most of all where its atom is bonded to the surface. A bond here is a distance within about 0.4 Å of the sum of two covalent radii.", "scale": "The calculation gives only differences, so each functional is made to match one measured line of each element, which no shift depends on: Ti 2p3/2 at 453.8 eV from the Fermi level in titanium (as given by the X-Ray Data Booklet), with HSE06 made to match r²SCAN on TiCl4 gas instead; O 1s at 539.9 eV in H2O gas (as given by Ozaki et al., 2016); C 1s at 290.84 eV in CH4 gas (as given by Wang and Chong, 2025). ", "known_errors": "Our lab check was on OH, water and small molecules on oxides, half of them on TiO₂. r²SCAN missed 14 measured shifts between two lines of one element in one sample by 0.30 eV on average, or 11% of their mean size (HSE06 by 0.31 eV and PBEsol by 0.29 eV), and by 1.1 at most, and had the right sign in 14 of the 14 of 0.2 eV or more. It missed 4 distances between lines of unlike elements by 0.34 eV on average, or 0.16% (HSE06 by 0.26 eV and PBEsol by 0.53 eV), and by 0.5 at most. That met our own marks. It had no case like this one, with such a species on this sort of substrate, so these values' errors may be larger. A transition metal's own line in a compound is less sure: r²SCAN missed 6 measured shifts of Ti, Cr, Fe and Co between gases by 0.45 eV on average, or 18% (HSE06 by 0.30 eV). The scale of Ti is set in a metallic crystal, and carries over to other materials less well. On such scales r²SCAN's binding energies of gases were off from measurements by -0.1 to +0.1 eV for Sn, -1.2 to -0.3 eV for Ti, -1.1 to -0.3 eV for Cr, +0.3 to +0.4 eV for Fe and +0.2 to +0.9 eV for Co (at most 0.3%), and no other element was tested. A distance between such a line and another element's has that error too, and shifts between like compounds should be surer. On the molecules by which we chose the PAW files, r²SCAN's shifts differed on average from those of all-electron PySCF, whose whole core relaxes, by 0.09 eV for Ti (3%; 3 molecules; 0.10 eV in the final-state part alone), 0.03 eV for O (2%; 8 molecules; 0.05 eV in the final-state part alone) and 0.05 eV for C (1%; 10 molecules; 0.03 eV in the final-state part alone). In tests on a few insulators and semiconductors, a line moved by 0.03 eV on average and 0.16 at most with the holes twice as far apart, at the same coverage (21 holes, in PBEsol); by 0.03 eV on average and 0.10 at most with a thicker slab (9 holes, in PBEsol); by 0.01 eV on average and 0.08 at most with a finer k-mesh (15 holes, in PBEsol); by 0.03 eV on average and 0.13 at most with a cutoff of 600 eV and exact projectors (9 holes, in r²SCAN). Between our thin slabs of one compound, the distance of the substrate's own lines from each other varies by up to about 0.4 eV (0.7 in SrTiO₃). No shift of a surface species from a free molecule was checked against measurements, and such a one also has the error of the face's vacuum level. The lines are for this coverage, and include the field of the species in the other cells. In three PBEsol tests outside metals, a quarter of the coverage moved a line by 0.14 to 0.37 eV, or 14 to 27% of the species' change to the vacuum level. A line also depends on its structure: bonds 0.02 Å shorter moved one molecule's Hf 4f by 0.22 eV.", "substrate": {"about": "Its own lines are of a hole on one atom near the clean slab's middle, which is only 5 Å under its outermost atoms, moved by their initial-state shifts to the mean of that element's atoms there.", "binding_energy_eV": {"Ti 2p3/2": {"r²SCAN": 463.5, "HSE06": 463.84, "PBEsol": 463.03}, "O 1s": {"r²SCAN": 535.65, "HSE06": 535.76, "PBEsol": 535.69}}, "standard_deviation_of_those_atoms'_levels_in_r²SCAN_eV": {"Ti": 0.06, "O": 0.12}, "electronic_permittivity_in_the_slab's_middle_in_r²SCAN": 5.7, "change_of_the_vacuum_level_from_the_clean_face's_in_r²SCAN_eV": -0.51}, "lines": [{"line": "Ti 2p3/2", "atom": "Ti1", "which_is": "Ti in C9H21O3Ti, bonded to 3 O, and to 2 O of the surface", "atoms_like_it_with_itself": 1, "bond_lengths_ang": {"O": [1.78, 1.79, 1.89], "surface O": [1.92, 2.19]}, "height_over_the_clean_face's_outermost_heavy_atom_ang": 1.3, "binding_energy_eV": {"r²SCAN": 462.52, "HSE06": 462.72, "PBEsol": 462.16}, "shifts": [{"from": "the substrate's own line", "eV": {"r²SCAN": -0.98, "HSE06": -1.12, "PBEsol": -0.88}, "initial-state_part_in_r²SCAN_eV": -1.46, "final-state_part_in_r²SCAN_eV": 0.48}, {"from": "free Ti(OiPr)4's Ti bonded to 4 O", "eV": {"r²SCAN": 0.23, "HSE06": 0.25, "PBEsol": 0.18}, "initial-state_part_in_r²SCAN_eV": 1.29, "final-state_part_in_r²SCAN_eV": -1.06}], "in_r²SCAN": {"bader_charge_without_and_with_the_hole_e": [2.26, 2.06], "species'_gain_of_bader_electrons_with_the_hole": 0.33, "correction_for_the_hole's_images_already_included_eV": 2.93}}, {"line": "O 1s", "atom": "O2", "which_is": "O in C9H21O3Ti, bonded to C and Ti", "atoms_like_it_with_itself": 3, "bond_lengths_ang": {"C": [1.44], "Ti": [1.89]}, "hydrogen_bonds": ["accepted from O, 1.52 Å from the H"], "height_over_the_clean_face's_outermost_heavy_atom_ang": 1.5, "binding_energy_eV": {"r²SCAN": 536.22, "HSE06": 536.23, "PBEsol": 536.33}, "shifts": [{"from": "the substrate's own line", "eV": {"r²SCAN": 0.57, "HSE06": 0.48, "PBEsol": 0.64}, "initial-state_part_in_r²SCAN_eV": -0.45, "final-state_part_in_r²SCAN_eV": 1.02}, {"from": "free Ti(OiPr)4's O bonded to C and Ti", "eV": {"r²SCAN": -0.1, "HSE06": -0.1, "PBEsol": -0.1}, "initial-state_part_in_r²SCAN_eV": 0.93, "final-state_part_in_r²SCAN_eV": -1.03}], "in_r²SCAN": {"bader_charge_without_and_with_the_hole_e": [-1.17, -0.71], "species'_gain_of_bader_electrons_with_the_hole": 0.19, "range_of_the_like_atoms'_initial-state_shifts_from_this_one_eV": [-0.12, 0.12], "correction_for_the_hole's_images_already_included_eV": 2.9}}, {"line": "C 1s", "atom": "C3", "which_is": "C in C9H21O3Ti, bonded to H, O and 2 C", "atoms_like_it_with_itself": 3, "bond_lengths_ang": {"H": [1.1], "O": [1.44], "C": [1.52, 1.52]}, "height_over_the_clean_face's_outermost_heavy_atom_ang": 1.8, "binding_energy_eV": {"r²SCAN": 291.31, "HSE06": 291.39, "PBEsol": 291.31}, "shifts": [{"from": "free Ti(OiPr)4's C bonded to H, O and 2 C", "eV": {"r²SCAN": -0.44, "HSE06": -0.44, "PBEsol": -0.48}, "initial-state_part_in_r²SCAN_eV": 0.58, "final-state_part_in_r²SCAN_eV": -1.02}], "in_r²SCAN": {"bader_charge_without_and_with_the_hole_e": [0.49, -0.56], "species'_gain_of_bader_electrons_with_the_hole": 0.12, "range_of_the_like_atoms'_initial-state_shifts_from_this_one_eV": [-0.14, 0.09], "correction_for_the_hole's_images_already_included_eV": 2.95}}, {"line": "C 1s", "atom": "C4", "which_is": "C in C9H21O3Ti, bonded to 3 H and C", "atoms_like_it_with_itself": 6, "bond_lengths_ang": {"H": [1.09, 1.09, 1.09], "C": [1.52]}, "height_over_the_clean_face's_outermost_heavy_atom_ang": 2.6, "binding_energy_eV": {"r²SCAN": 289.76, "HSE06": 289.78, "PBEsol": 289.74}, "shifts": [{"from": "free Ti(OiPr)4's C bonded to 3 H and C", "eV": {"r²SCAN": -0.39, "HSE06": -0.39, "PBEsol": -0.42}, "initial-state_part_in_r²SCAN_eV": 0.49, "final-state_part_in_r²SCAN_eV": -0.88}], "in_r²SCAN": {"bader_charge_without_and_with_the_hole_e": [-0.06, -1.11], "species'_gain_of_bader_electrons_with_the_hole": 0.11, "range_of_the_like_atoms'_initial-state_shifts_from_this_one_eV": [-0.16, 0.1], "correction_for_the_hole's_images_already_included_eV": 3.03}}, {"line": "O 1s", "atom": "O5", "which_is": "surface O bonded to H and Ti, and to Ti of the species", "atoms_like_it_with_itself": 1, "bond_lengths_ang": {"H": [0.98], "Ti": [1.86], "species Ti": [2.19]}, "hydrogen_bonds": ["donated to O, 2.00 Å from the H"], "height_over_the_clean_face's_outermost_heavy_atom_ang": -0.1, "binding_energy_eV": {"r²SCAN": 536.81, "HSE06": 536.88, "PBEsol": 536.77}, "shifts": [{"from": "the substrate's own line", "eV": {"r²SCAN": 1.16, "HSE06": 1.13, "PBEsol": 1.08}, "initial-state_part_in_r²SCAN_eV": 0.08, "final-state_part_in_r²SCAN_eV": 1.08}], "in_r²SCAN": {"bader_charge_without_and_with_the_hole_e": [-1.26, -0.84], "correction_for_the_hole's_images_already_included_eV": 2.66}}, {"line": "O 1s", "atom": "O6", "which_is": "surface O bonded to Ti, and to Ti of the species", "atoms_like_it_with_itself": 1, "bond_lengths_ang": {"Ti": [1.73], "species Ti": [1.92]}, "height_over_the_clean_face's_outermost_heavy_atom_ang": -0.2, "binding_energy_eV": {"r²SCAN": 535.26, "HSE06": 535.29, "PBEsol": 535.33}, "shifts": [{"from": "the substrate's own line", "eV": {"r²SCAN": -0.39, "HSE06": -0.46, "PBEsol": -0.35}, "initial-state_part_in_r²SCAN_eV": -0.62, "final-state_part_in_r²SCAN_eV": 0.23}], "in_r²SCAN": {"bader_charge_without_and_with_the_hole_e": [-1.08, -0.69], "correction_for_the_hole's_images_already_included_eV": 2.66}}], "agreement_of_the_functionals": {"shifts_whose_sign_they_agree_on": 8, "shifts_whose_sign_they_disagree_on": 0, "their_mean_span": "0.09 eV, or 17% of the shifts' mean size"}, "clean_face's_top_atoms'_binding_energies_in_r²SCAN_eV": ["O bonded to H and Ti, 0.1 Å deep: 536.17", "O bonded to H and Ti, 0.1 Å deep: 536.97", "Ti bonded to 5 O, 1.7 Å deep: 463.21", "O bonded to 2 Ti, 0.9 Å deep: 535.73", "O bonded to 3 Ti, 1.9 Å deep: 535.79", "O bonded to 3 Ti, 3.5 Å deep: 535.63"], "structure": {"about": "In Å, with z along the outward normal. The atoms with lines are numbered, and the rest of the species and the slab's nearest atoms follow.", "cell_ang": [[11.325, 0.0, 0.0], [0.0, 11.325, 0.0], [0.0, 0.0, 27.0]], "atoms": ["Ti1 0.00 0.00 0.00", "O2 1.25 1.40 0.18", "C3 1.18 2.81 0.47", "C4 -0.08 3.15 1.24", "O5 -0.94 1.38 -1.43", "O6 -0.33 -1.14 -1.51", "C -2.96 -1.55 1.64", "C -2.26 -0.28 2.07", "C -1.40 -0.47 3.30", "O -1.46 0.20 1.00", "H -3.53 -1.39 0.72", "H -2.23 -2.34 1.46", "H -3.65 -1.88 2.42", "H -3.00 0.50 2.25", "H -0.63 -1.21 3.11", "H -0.92 0.47 3.59", "H -2.01 -0.81 4.14", "C 0.45 -3.64 1.07", "C 1.46 -2.61 0.60", "C 2.79 -2.72 1.33", "O 0.95 -1.30 0.78", "H 0.84 -4.64 0.90", "H 0.23 -3.51 2.13", "H -0.48 -3.54 0.50", "H 1.63 -2.75 -0.48", "H 2.64 -2.61 2.40", "H 3.48 -1.95 0.98", "H 3.24 -3.70 1.14", "C 2.43 3.21 1.23", "H 2.43 4.28 1.42", "H 3.33 2.96 0.66", "H 2.47 2.68 2.19", "H 1.16 3.34 -0.49", "H -0.10 4.23 1.45", "H -0.98 2.89 0.68", "H -0.10 2.62 2.20", "H -1.91 1.27 -1.33", "H 2.46 1.30 -0.73", "Ti -0.45 -2.23 -2.84", "Ti -0.49 2.43 -2.90", "O -0.43 4.10 -2.26", "O 3.24 1.27 -1.40", "O -4.66 -1.14 -1.56", "O -2.35 2.37 -3.40", "O 3.64 -1.20 -1.57", "O 3.30 -4.00 -2.20", "O 1.45 -2.12 -3.35", "O -0.49 -3.95 -2.22", "H -4.16 0.35 -1.43", "O -2.38 -2.00 -3.30", "O 3.28 4.05 -2.25", "H -5.61 -1.13 -1.35", "O -3.90 1.31 -1.47", "Ti 3.34 -2.32 -2.91", "H 3.49 -0.20 -1.48", "O 1.38 2.10 -3.26", "Ti 3.31 2.36 -2.84", "O -0.46 -1.81 -4.84", "O -0.47 1.97 -4.86"]}, "run_times": ["the ground state of a slab in VASP, in PBEsol and then r²SCAN, with its answer to a field (159 atoms): 2,087 s on 16 vCPUs (Intel Xeon).", "the ground state of a slab in VASP, in PBEsol and then r²SCAN and then HSE06 (159 atoms): 4,177 s on 16 vCPUs (AMD EPYC).", "a core hole of a slab in VASP, in PBEsol and then r²SCAN, 6 runs (159 atoms): 775 to 1,364 s each on 16 vCPUs (AMD EPYC, Intel Xeon).", "a core hole of a slab in VASP, in PBEsol and then r²SCAN and then HSE06, 6 runs (159 atoms): 2,307 to 3,650 s each on 16 vCPUs (AMD EPYC, Intel Xeon)."]}